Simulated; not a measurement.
{"formula": "Sr2TmNbO6", "space_group": "Imm2", "property": "core-level binding energy in X-ray photoemission", "of": {"line": "Sr 3d5/2"}, "method": {"name": "HSE06 without the valence electrons' spin–orbit coupling, with a core electron taken out of one atom in a supercell of 80 atoms, and the valence electrons relaxed (ΔSCF)", "program": "our DFT code", "known_error": "In our tests without moments, this calculation in HSE06 put 15 measured lines of elements past Ti too low by 0.4 to 2.8 eV, so only differences between one element's crystals should be set against measurements."}, "notes": ["The hole leaves the supercell charged. Our DFT code adds 0.48 eV for its periodic images, with the electrons' permittivity of 4.2 that it gives in r²SCAN.", "Counted from the valence band's top, an energy tells as much of that top as of the atom's charge, and a spectrum that is counted from the Fermi level would lie higher.", "The 4f electrons of Tm are held in the core, so the line is counted from a valence band's top that leaves out their levels, though those may be the real crystal's highest filled ones.", "The energies are the calculation's own, with no measured line to set their scale. In the supercell, our DFT code's search for a lower state of the electrons was off. Satellites, vibrations and surfaces are left out.", "The remaining notes are on the crystal's structure and ground state.", "Tm is calculated as trivalent, with its 4f electrons held in the core, so their moment and levels are left out. Its PAW file is pslibrary's, regenerated with an added f projector that was set by agreement with VASP.", "Tm's empty 4f level may really lie below the conduction band, and narrow the gap.", "The gap in r²SCAN is usually too narrow, unless a real 4f level lies inside it."], "structure": {"cell": {"a": 5.847, "b": 8.267, "c": 5.883}, "sites": [["Sr", "4d", 0, 0.2506, 0], ["Tm", "2a", 0, 0, 0.4759], ["Nb", "2b", 0, 0.5, 0.4731], ["O", "4c", 0.2538, 0, 0.1974], ["O", "4c", 0.2684, 0, 0.7201], ["O", "4d", 0, 0.2611, 0.4546]], "relaxed_in": "r²SCAN", "starting_structure": "a calculated one from the Materials Project"}, "values": {"binding_energy_from_the_valence_band_top_eV": 130.75, "counted_from": "the valence band's top"}, "ground_state": {"method": "r²SCAN", "program": "our DFT code", "energy_above_hull_meV_per_atom": 53, "magnetic_order_without_4f_moments": "none"}, "notes_on_the_results": {"notes": ["The same calculation in plain r²SCAN gives 132.78 eV. Part of that difference is the core's own, and alike in all of the element's crystals.", "The remaining notes are on the crystal's structure and ground state.", "The crystal's relaxation began in space group Pnn2 with 20 atoms in the primitive cell, and ended within 0.03 Å of the higher symmetry of space group Imm2.", "The crystal lies 53 meV per atom above another structure of this formula, one built by analogy with a form of Sr₂LuNbO₆, in space group P2_1/c."]}, "run_times": {"this_property": ["Our DFT code, HSE06 single point (10 atoms, 32 k-points): 24 s on 16 vCPUs (AMD EPYC).", "Our DFT code, r²SCAN DFPT permittivity and Born charges with their ground state (10 atoms, 4×4×4 k-mesh, 4×4×4 k-mesh for the field's response in a reduced basis, 8×8×8 k-mesh for the sum of the electric susceptibility): 61 s on 16 vCPUs (AMD EPYC).", "pydefect, image-charge correction: 2 s on 4 vCPUs (AMD EPYC).", "Our DFT code, HSE06 ΔSCF core-level binding energy from a ground state and a spin-polarised core-hole run (80 atoms, 4 k-points): 14 min on 32 vCPUs (AMD EPYC).", "Our DFT code, r²SCAN single point (10 atoms, 32 k-points): 8 s on 4 vCPUs (AMD EPYC).", "Our DFT code, r²SCAN ΔSCF core-level binding energy from a ground state and a spin-polarised core-hole run (80 atoms, 4 k-points): 66 s on 16 vCPUs (AMD EPYC).", "Together these used 8.4 vCPU-hours."]}}